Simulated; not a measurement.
{"material": "amorphous Si₆₇H₂₀N₇C₆ at 2.205 g/cm³", "nominal_atomic_percent": {"C": 6.0, "H": 20.0, "N": 7.0, "Si": 67.0}, "how_its_cells_were_made": "Learned potentials (NEPs) cooled 6 melts of about 117 atoms (starting temperature 2400 to 2600 K) at 5.2 to 21 K/ps, at the stated density. Of several coolings of each, the amorphous one of lowest energy was annealed by the learned potential PET-MAD. The amorphous ones were 6 from NEP89. VASP, in r²SCAN+rVV10 without spin, then relaxed each glass's atoms at 0 K. Springs hindered gas molecules from forming while it was hot. The density is an input. So fast a quench leaves far more dangling bonds than a real film has, and the composition may really crystallise or unmix.", "caution": "Some of these results are doubtful; see the notes after them.", "remarks": ["Some of these results are doubtful; see the notes after them."], "cell": "Number 6 of 6. One cell's values scatter about the glass's.", "atoms_in_the_cell": {"C": 7, "H": 24, "N": 8, "Si": 80}, "structure": {"method": "A learned potential's quench, last relaxed in r²SCAN+rVV10 by our DFT code.", "cubic_cell_side_angstrom": 12.294, "positions_angstrom": {"C": [[8.46, 5.36, 8.73], [7.04, 2.63, 9.13], [0.32, 6.67, 8.8], [8.32, 6.56, 9.7], [5.48, 5.87, 8.21], [6.92, 4.04, 6.37], [11.27, 6.13, 9.23]], "H": [[1.56, 4.71, 6.83], [5.27, 5.24, 9.08], [0.18, 7.42, 8.02], [8.59, 7.51, 9.23], [6.03, 2.94, 9.44], [7.22, 1.66, 9.62], [6.77, 8.65, 8.33], [9.32, 9.58, 6.01], [2.14, 6.63, 6.85], [5.46, 6.9, 8.54], [8.95, 6.45, 10.59], [10.7, 6.96, 9.64], [12.22, 2.54, 9.43], [4.31, 3.6, 8.09], [0.84, 7.16, 9.63], [11.39, 5.42, 10.07], [5.21, 8.25, 6.44], [4.64, 5.75, 7.51], [10.63, 8.73, 6.59], [0.98, 5.89, 8.41], [3.47, 7.14, 9.36], [7.74, 4.33, 11.12], [7.29, 6.64, 10.07], [2.12, 4.25, 8.76]], "N": [[10.63, 3.66, 7.59], [4.1, 3.44, 5.47], [9.81, 8.69, 6.01], [5.38, 1.52, 7.08], [9.78, 3.1, 10.12], [2.38, 2.21, 7.03], [7.53, 7.01, 6.56], [10.24, 6.03, 6.38]], "Si": [[1.98, 0.69, 7.76], [6.92, 2.37, 7.29], [10.83, 2.52, 8.86], [10.34, 5.16, 0.75], [2.98, 4.04, 2.43], [12.1, 10.58, 3.1], [3.9, 4.54, 11.43], [8.08, 3.83, 4.9], [10.18, 5.31, 7.96], [8.6, 2.11, 0.96], [5.41, 6.41, 3.98], [11.32, 3.25, 6.04], [5.9, 12.14, 1.91], [4.53, 3.09, 0.83], [0.99, 0.24, 11.65], [6.79, 3.39, 1.47], [5.51, 12.07, 7.3], [1.8, 10.17, 1.96], [2.05, 0.18, 1.47], [3.38, 11.38, 6.77], [8.24, 3.85, 9.79], [9.41, 10.73, 1.32], [2.19, 6.72, 0.42], [0.91, 8.64, 0.35], [3.57, 9.72, 3.35], [11.1, 7.54, 0.85], [4.01, 12.03, 10.66], [6.12, 9.14, 9.58], [4.44, 6.7, 12.16], [11.05, 8.41, 3.06], [2.67, 10.01, 9.93], [8.08, 5.35, 1.64], [0.97, 3.54, 1.41], [10.97, 5.25, 4.88], [11.13, 0.86, 11.84], [8.68, 0.81, 6.52], [2.71, 3.06, 4.43], [10.34, 1.41, 4.97], [6.35, 7.82, 5.57], [0.16, 11.66, 7.15], [4.17, 0.67, 0.62], [1.86, 9.79, 7.48], [5.78, 0.57, 4.1], [9.08, 7.15, 5.84], [5.55, 4.25, 5.0], [10.21, 3.04, 11.8], [7.63, 9.24, 11.39], [10.4, 0.33, 8.09], [7.11, 11.65, 5.63], [11.09, 12.27, 1.74], [3.62, 11.82, 4.51], [1.22, 4.74, 11.74], [10.02, 11.79, 10.21], [12.23, 12.18, 4.84], [7.82, 12.28, 0.68], [0.62, 10.26, 10.98], [1.88, 0.88, 3.77], [4.11, 8.15, 10.26], [1.32, 3.38, 6.21], [11.33, 3.99, 2.57], [4.06, 2.65, 6.99], [6.58, 2.69, 3.61], [6.1, 6.63, 1.61], [7.12, 9.68, 4.4], [1.85, 7.77, 5.95], [7.06, 8.66, 1.28], [5.93, 11.47, 9.48], [2.03, 6.27, 2.71], [2.35, 1.22, 10.01], [5.69, 9.97, 2.53], [7.79, 11.52, 10.84], [7.13, 5.55, 7.45], [8.79, 9.1, 2.87], [0.24, 6.91, 4.25], [3.38, 7.55, 4.16], [10.17, 1.91, 2.71], [2.36, 3.6, 10.06], [8.82, 5.77, 3.86], [9.92, 9.12, 11.86], [10.97, 9.7, 9.85]]}}, "density": {"method": "It's an input.", "g_per_cm3": 2.21}, "pressure": {"method": "The static pressure at that density, in r²SCAN+rVV10 by our DFT code.", "known_error": "It was within 1.5 GPa of VASP's in 19 films. It depends on the quench, and isn't a prediction of a deposited film's stress.", "gpa": 1.5}, "thermal_conductivity": {"method": "Calculated by the harmonic theory of Allen and Feldman, in r²SCAN+rVV10 without spin, by our plane-wave PAW DFT code. That relaxed the cell's atoms again at its volume, to 0.003 eV/Å, and found its force constants by perturbation theory, at 500 eV and the k-point (¼, ¼, ¼). They were interpolated to 4×4×4 wavevectors. The long-ranged forces of the Born charges are left out in this cell, where the filled and empty levels at that k-point, which may be a defect's, lie within 0.5 eV, and the levels there are smeared by 0.05 eV. A mode's diffusivity sums its couplings to the others by the heat flux, and we gave that sum's delta function a Gaussian's standard deviation of 1.1 meV, which is four spacings of the lower half of the modes. The modes have Bose–Einstein statistics, and the structure is frozen at every temperature. Anharmonicity, the long free paths of sound waves, any electrons' heat and a film's interfaces are left out.", "known_error": "It failed its check, and can read far too low. For 17 films of silicon nitride, silicon and carbon at room temperature, it gave a median 0.7 of the measured value, and 0.4 to 1.0 for eight in ten. It told them apart no better than one constant does. Hydrogenated silicon came out at a third of the measured value, and a bulk diamond-like carbon at under a tenth. Three carbon films read 0.8 to 1.5 at room temperature, and 0.4 to 0.9 at 100 K.", "cautions": ["Some of these results are doubtful; see the notes after them."], "at_300_k_w_per_m_k": 0.586, "along_x_y_and_z_at_300_k_w_per_m_k": [0.628, 0.574, 0.554], "by_temperature_w_per_m_k": {"100 K": 0.355, "150 K": 0.463, "200 K": 0.525, "250 K": 0.562, "300 K": 0.586, "400 K": 0.612, "500 K": 0.626, "600 K": 0.633}, "notes_on_the_results": {"cautions": ["In this cell, halving or doubling the Gaussian changes the value at 100 K by 11%."]}}, "notes_on_the_results": {"caution": ["Some or all of this glass's cells have partly unmixed, into domains about as wide as a cell. So the values can depend on the cell's size, and needn't be a uniform glass's."], "remarks": ["The cells together hold free molecules, which a real film might lose: 2 C2H6, 4 CH4."]}, "run_times": ["r²SCAN+rVV10 relaxation, perturbation theory and Allen–Feldman sums in our DFT code (119 atoms): 1,738 s on 16 vCPUs (AMD EPYC)."]}